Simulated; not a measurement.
{"formula": "K2NaIrO4", "space_group": "I-4", "property": "band gap", "method": {"name": "HSE06, without phonons or spin–orbit coupling", "program": "The DFT code (and the DFT code for the ground state's spin–orbit coupling)", "known_error": "In our one test on a magnet of a 4d or 5d metal HSE06's gap was about 2 eV wider than the measured one, and in 44 magnetic insulators of 3d metals it missed by 0.7 eV on average."}, "notes": ["Spin–orbit coupling, which is left out, may change this gap.", "An atomic sphere holds only a third to three quarters of a 4d or 5d ion's spin.", "Coordinates of k are in the reciprocal axes of the conventional cell.", "The remaining notes are on the crystal's structure and ground state.", "The magnetic orders were compared without spin–orbit coupling, which is strong on Ir, and can change which is lowest.", "r²SCAN can choose the wrong magnetic order, or give one to a crystal that really has none."], "caution": "Some of these results are doubtful; see the notes after them.", "structure": {"cell": {"a": 6.186, "c": 6.977}, "sites": [["K", "2a", 0, 0, 0], ["K", "2c", 0, 0.5, 0.25], ["Na", "2b", 0, 0, 0.5], ["Ir", "2d", 0, 0.5, 0.75], ["O", "8g", 0.1638, 0.252, 0.7213]], "relaxed_in": "r²SCAN", "starting_structure": "a calculated one from the Alexandria database"}, "values": {"band_gap_eV": 1.41, "gap_type": "direct", "valence_top_at": "zone-boundary point k = (0, 0, 1)", "conduction_bottom_at": "zone-boundary point k = (0, 0, 1)", "least_direct_gap_eV": 1.41, "band_gap_with_spin_orbit_eV": null, "sizes_of_the_largest_moments_within_atomic_spheres_μB": {"Ir": 0.7, "O": 0.21}}, "ground_state": {"method": "r²SCAN", "program": "The DFT code, and the DFT code for spin–orbit coupling, in r²SCAN's locally collinear form", "energy_above_hull_meV_per_atom": 85, "band_gap_eV": 0.2, "band_gap_with_spin_orbit_eV": 0.22, "magnetic_order": "ferromagnetic"}, "notes_on_the_results": {"notes": ["Both edges belong to the majority spin.", "HSE06 can hold up moments and open a false gap in a compound of a 4d or 5d metal that is really a metal, as many ruthenates and molybdates are.", "HSE06 with spin–orbit coupling isn't set up here for magnets. The change that the coupling makes in r²SCAN would leave a gap of 1.40 eV, but what it does to this partly filled shell there needn't hold in HSE06.", "The remaining notes are on the crystal's structure and ground state.", "The two runs' gaps are 0.22 eV with the coupling and 0.23 eV without it. The gap with the coupling is given as it stands, so its difference from the ground state's own gap includes the change of PAW data.", "With spin–orbit coupling, Ir's spin density can point many ways within each atom, and r²SCAN has no unique form for that. The run with it takes the locally collinear form, which follows the spin's direction at each point. The gap and Ir's spin can depend strongly on that choice, and on the code. The projected form, which is the DFT code's default and takes only the spin along one axis, tends to give narrower gaps, and the multicollinear form wider ones. None is known to be the most accurate."]}, "run_times": {"this_property": ["HSE06 single point with band energies, 2 runs (8 atoms, 4×4×4 k-mesh, spin-polarised): 27 s (bands at 1 k-point) and 33 s (bands at 3 k-points) on 16 vCPUs (Intel Xeon)."]}}